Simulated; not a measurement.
{"material": "amorphous Al₄₅Ta₃₇Si₁₈ oxide", "family": "silicate, aluminate and oxynitride glasses", "design": {"Al": 45, "Mg": 0, "Sr": 0, "La": 0, "Y": 0, "Sc": 0, "Ta": 37, "Ti": 0, "nitrogen": 0}, "nominal_atomic_percent": {"Al": 15.2, "Ta": 12.5, "Si": 6.08, "O": 66.22}, "method": "A learned potential (a NEP fitted to r²SCAN) cooled 16 melts of about 399 atoms from 3343 K at 7 K/ps in LAMMPS. Anions were kept from pairing in the melts, and any percentage of N in the name is of the anions. The densities and neighbours are the potential's, at 300 K, over the 16 that stayed amorphous. The mean coordination counts the anions around a cation, which lie within 2.4 Å of Al, 2.1 Å of Si and 2.6 Å of Ta. The neighbours are counted in the same way. The rest are means over small cells, which the potential quenched faster. r²SCAN in the DFT code relaxed the atoms without spin, in a cell whose volume the potential had set, and HSE06 was run on the result. A gap lies between a cell's highest filled and lowest empty levels at Γ, so tail and defect states count. The formation energy is from the elements' crystals and O₂ and N₂ molecules, with no correction. The quench is many orders of magnitude faster than any real melt's, and the glass has no hydrogen or pores, so a deposited film may be denser or lighter. This composition may crystallise or unmix when it is really melted.", "check_against_measurements": {"summary": "This method's density was compared with 56 measurements on bulk silicate, aluminate and oxynitride glasses, of which 23 were new after the potential's last refit. It was 4% low on average and 11% low at worst, in the only glass with Ta, and a change between two glasses was off by 3.7% (root mean square). Only one glass had Ti, and every one with nitrogen also had Mg, Sr, Sc, Y or La. The number density is the same quantity over the known mean mass, so it has the same errors. No deposited film was compared, and nor was any gap, formation energy or coordination number.", "properties": {"density": {"bar": "met", "least_change_taken_as_resolved": "8%"}, "number density": {"bar": "met", "least_change_taken_as_resolved": "8%"}}}, "density_g_per_cm3": {"mean": 4.584, "standard_error": 0.025}, "atoms_per_nm3": {"mean": 70.742, "standard_error": 0.39}, "mean_coordination": {"mean": 4.628, "standard_error": 0.017}, "formation_energy_ev_per_atom": {"mean": -3.005, "standard_error": 0.005}, "r2scan_gap_ev": {"mean": 3.853, "standard_error": 0.073}, "hse06_gap_ev": {"mean": 5.002, "standard_error": 0.074}, "each_glass_density_g_per_cm3": [4.573, 4.723, 4.635, 4.718, 4.468, 4.564, 4.593, 4.574, 4.455, 4.602, 4.805, 4.469, 4.511, 4.554, 4.616, 4.489], "neighbours": {"Al": {"O": {"number": 4.309, "distance_angstrom": 1.804}}, "Si": {"O": {"number": 4.003, "distance_angstrom": 1.631}}, "Ta": {"O": {"number": 5.32, "distance_angstrom": 1.978}}}, "small_cells": {"asked": 6, "relaxed": 6, "with_hse06": 6, "whose_relaxation_ended_early": 0, "with_crystalline_order": 0}, "run_times": ["a learned potential's quench at 7 K/ps in LAMMPS, 4 melts to a run, 4 runs (397 to 402 atoms): 3,960 to 4,560 s each on 4 vCPUs (AMD EPYC).", "a learned potential's quench of 6 small cells in LAMMPS (80 atoms): 295 s on 4 vCPUs (AMD EPYC).", "r²SCAN relaxation, 6 runs (80 atoms): 47 to 100 s each on 16 vCPUs (Intel Xeon).", "r²SCAN single point, 6 runs (80 atoms): 7 to 29 s each on 16 vCPUs (Intel Xeon).", "HSE06 single point, 6 runs (80 atoms): 16 to 50 s each on 16 vCPUs (Intel Xeon)."]}